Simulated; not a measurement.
{"series": "Crystals in Pnma with 4 Al and 4+4 X in the primitive cell: Hall coefficients", "what_changes": "the element X, and at times its site or the structure's type", "about": "These values are gathered from the members' own records, and the series may have further members that aren't given here. A pair of members is compared in the methods that have both. The methods disagree on it if two put it in opposite orders, each by more than any stated margin, and it's otherwise too close to tell if one is within that margin. Signs are counted likewise. A percentage is null where the mean size is within the margin. Agreement between methods doesn't show that they're right.", "quantities": [{"quantity": "the mean weak-field Hall coefficient at 295 K, for equal mean free paths, in 1e-10 m³/C", "methods_and_checks": ["Plane-wave PAW DFT, on perfect crystals at zero pressure, some of which may really be disordered, or stable only at another pressure or temperature. The main method is r²SCAN. Every method takes the main one's 0 K lattice. The transport is semiclassical, and the scattering isn't calculated: all states are assumed to have equal paths. The mean is a third of the Hall tensor's trace, and is negative for electrons. Our Hall coefficients missed their lab check, which was fixed beforehand for equal paths. In 15 nonmagnetic compounds at room temperature, two of them silicides and none an aluminide, the main method's differed from the measured ones by a median 59%, with one sign wrong, and 5 of 14 elements' signs were wrong too. For equal times the compounds' differed by 57%, with no sign wrong. With the phonons' own scattering they differed by 39%, with no sign wrong, in the 14 that gave a value. Most of the measurements are of films or were read off figures, and three doubtful ones were left out. Other studies of three of our worst misses, which we looked for only afterwards, differ from those used by up to tenfold and lie nearer to ours, so these figures may overstate our errors up to twofold."], "members": [{"member": "Y2Al (Pnma)", "note": "In HSE06 the program warned of a possible lower state, with a gap or unpaired spins, though true metals can get that warning too. None was searched for. In r²SCAN its bands' parts of the mean Hall coefficient for equal paths nearly cancel, so unequal scattering could change even its sign.", "r²SCAN": -1.94, "PBEsol": -2.04, "LAK": -1.62, "HSE06": -1.18, "r²SCAN with spin–orbit coupling": -1.84}, {"member": "Pd2Al (Pnma)", "note": "The mean Hall coefficient's sign depends on the scattering: r²SCAN's for equal paths is the opposite of that for equal times, and so may be wrong. In r²SCAN its bands' parts of the mean Hall coefficient for equal paths nearly cancel, so unequal scattering could change even its sign.", "r²SCAN": -0.279, "PBEsol": -0.184, "LAK": -0.332, "HSE06": -0.648, "r²SCAN with spin–orbit coupling": -0.22}, {"member": "Pt2Al (Pnma)", "note": "For a field along at least one axis, the Hall coefficient's sign depends on the scattering. In r²SCAN its bands' parts of the mean Hall coefficient for equal paths nearly cancel, so unequal scattering could change even its sign.", "r²SCAN": 1.07, "PBEsol": 1.11, "LAK": 1.25, "HSE06": 1.2, "r²SCAN with spin–orbit coupling": 1.94}, {"member": "Au2Al (Pnma)", "r²SCAN": 2.84, "PBEsol": 2.76, "LAK": 2.75, "HSE06": 2.54, "r²SCAN with spin–orbit coupling": 2.9}], "agreement": {"margin": 0.05, "all methods": {"on_each_member's_sign": {"agree": 4, "disagree": 0}, "on_each_pair's_order": {"agree": 6, "disagree": 0}}, "PBEsol against r²SCAN": {"on_each_member's_sign": {"agree": 4, "disagree": 0}, "on_each_pair's_order": {"agree": 6, "disagree": 0}, "mean_difference": -0.0113, "mean_absolute_difference_as_percent_of_the_mean_size": 5.1, "mean_absolute_difference_in_changes_between_members_as_percent_of_their_mean_size": 4.5}, "LAK against r²SCAN": {"on_each_member's_sign": {"agree": 4, "disagree": 0}, "on_each_pair's_order": {"agree": 6, "disagree": 0}, "mean_difference": 0.0892, "mean_absolute_difference_as_percent_of_the_mean_size": 10.5, "mean_absolute_difference_in_changes_between_members_as_percent_of_their_mean_size": 9.3}, "HSE06 against r²SCAN": {"on_each_member's_sign": {"agree": 4, "disagree": 0}, "on_each_pair's_order": {"agree": 6, "disagree": 0}, "mean_difference": 0.0553, "mean_absolute_difference_as_percent_of_the_mean_size": 25.4, "mean_absolute_difference_in_changes_between_members_as_percent_of_their_mean_size": 24.3}, "r²SCAN with spin–orbit coupling against r²SCAN": {"on_each_member's_sign": {"agree": 4, "disagree": 0}, "on_each_pair's_order": {"agree": 6, "disagree": 0}, "mean_difference": 0.272, "mean_absolute_difference_as_percent_of_the_mean_size": 17.8, "mean_absolute_difference_in_changes_between_members_as_percent_of_their_mean_size": 15.8}}}, {"quantity": "the mean weak-field Hall coefficient at 295 K, for equal relaxation times, in 1e-10 m³/C", "methods_and_checks": ["Plane-wave PAW DFT, on perfect crystals at zero pressure, some of which may really be disordered, or stable only at another pressure or temperature. The main method is r²SCAN. Every method takes the main one's 0 K lattice. The transport is semiclassical, and the scattering isn't calculated: all states are assumed to have equal times. The mean is a third of the Hall tensor's trace, and is negative for electrons. Our Hall coefficients missed their lab check, which was fixed beforehand for equal paths. In 15 nonmagnetic compounds at room temperature, two of them silicides and none an aluminide, the main method's differed from the measured ones by a median 59%, with one sign wrong, and 5 of 14 elements' signs were wrong too. For equal times the compounds' differed by 57%, with no sign wrong. With the phonons' own scattering they differed by 39%, with no sign wrong, in the 14 that gave a value. Most of the measurements are of films or were read off figures, and three doubtful ones were left out. Other studies of three of our worst misses, which we looked for only afterwards, differ from those used by up to tenfold and lie nearer to ours, so these figures may overstate our errors up to twofold."], "members": [{"member": "Y2Al (Pnma)", "note": "In HSE06 the program warned of a possible lower state, with a gap or unpaired spins, though true metals can get that warning too. None was searched for. In r²SCAN its bands' parts of the mean Hall coefficient for equal paths nearly cancel, so unequal scattering could change even its sign.", "r²SCAN": -2.49, "PBEsol": -2.69, "LAK": -1.5, "HSE06": -1.38, "r²SCAN with spin–orbit coupling": -2.47}, {"member": "Pd2Al (Pnma)", "note": "The mean Hall coefficient's sign depends on the scattering: r²SCAN's for equal paths is the opposite of that for equal times, and so may be wrong. In r²SCAN its bands' parts of the mean Hall coefficient for equal paths nearly cancel, so unequal scattering could change even its sign.", "r²SCAN": 1.16, "PBEsol": 1.36, "LAK": 1.02, "HSE06": 1.1, "r²SCAN with spin–orbit coupling": 1.3}, {"member": "Pt2Al (Pnma)", "note": "For a field along at least one axis, the Hall coefficient's sign depends on the scattering. In r²SCAN its bands' parts of the mean Hall coefficient for equal paths nearly cancel, so unequal scattering could change even its sign.", "r²SCAN": 2.61, "PBEsol": 2.62, "LAK": 2.76, "HSE06": 2.46, "r²SCAN with spin–orbit coupling": 3.59}, {"member": "Au2Al (Pnma)", "r²SCAN": 1.48, "PBEsol": 1.48, "LAK": 1.33, "HSE06": 1.54, "r²SCAN with spin–orbit coupling": 1.64}], "agreement": {"margin": 0.05, "all methods": {"on_each_member's_sign": {"agree": 4, "disagree": 0}, "on_each_pair's_order": {"agree": 6, "disagree": 0}}, "PBEsol against r²SCAN": {"on_each_member's_sign": {"agree": 4, "disagree": 0}, "on_each_pair's_order": {"agree": 6, "disagree": 0}, "mean_difference": 0.0025, "mean_absolute_difference_as_percent_of_the_mean_size": 5.3, "mean_absolute_difference_in_changes_between_members_as_percent_of_their_mean_size": 7.7}, "LAK against r²SCAN": {"on_each_member's_sign": {"agree": 4, "disagree": 0}, "on_each_pair's_order": {"agree": 6, "disagree": 0}, "mean_difference": 0.213, "mean_absolute_difference_as_percent_of_the_mean_size": 18.5, "mean_absolute_difference_in_changes_between_members_as_percent_of_their_mean_size": 23.8}, "HSE06 against r²SCAN": {"on_each_member's_sign": {"agree": 4, "disagree": 0}, "on_each_pair's_order": {"agree": 6, "disagree": 0}, "mean_difference": 0.24, "mean_absolute_difference_as_percent_of_the_mean_size": 17.8, "mean_absolute_difference_in_changes_between_members_as_percent_of_their_mean_size": 25.0}, "r²SCAN with spin–orbit coupling against r²SCAN": {"on_each_member's_sign": {"agree": 4, "disagree": 0}, "on_each_pair's_order": {"agree": 6, "disagree": 0}, "mean_difference": 0.325, "mean_absolute_difference_as_percent_of_the_mean_size": 16.8, "mean_absolute_difference_in_changes_between_members_as_percent_of_their_mean_size": 18.6}}}, {"quantity": "the transverse magnetoresistance at 295 K, in 10 T and for a path of 10 nm, in %", "methods_and_checks": ["Plane-wave PAW DFT, on perfect crystals at zero pressure, some of which may really be disordered, or stable only at another pressure or temperature. The main method is r²SCAN. Every method takes the main one's 0 K lattice. The transport is semiclassical, and the scattering isn't calculated: all states are assumed to have equal paths. It's a mean over three axes at right angles, and has no lab check."], "members": [{"member": "Y2Al (Pnma)", "note": "In HSE06 the program warned of a possible lower state, with a gap or unpaired spins, though true metals can get that warning too. None was searched for.", "r²SCAN": 1.7, "PBEsol": 2.0, "LAK": 1.6, "HSE06": 1.5, "r²SCAN with spin–orbit coupling": 2.0}, {"member": "Pd2Al (Pnma)", "r²SCAN": 1.7, "PBEsol": 1.6, "LAK": 1.8, "HSE06": 1.7, "r²SCAN with spin–orbit coupling": 2.2}, {"member": "Pt2Al (Pnma)", "r²SCAN": 1.4, "PBEsol": 1.4, "LAK": 1.4, "HSE06": 1.4, "r²SCAN with spin–orbit coupling": 2.0}, {"member": "Au2Al (Pnma)", "r²SCAN": 3.5, "PBEsol": 3.5, "LAK": 3.5, "HSE06": 3.6, "r²SCAN with spin–orbit coupling": 4.5}], "agreement": {"margin": 0.01, "all methods": {"on_each_member's_sign": {"agree": 4, "disagree": 0}, "on_each_pair's_order": {"agree": 4, "disagree": 1, "too_close_to_tell": 1}}, "PBEsol against r²SCAN": {"on_each_member's_sign": {"agree": 4, "disagree": 0}, "on_each_pair's_order": {"agree": 5, "disagree": 0, "too_close_to_tell": 1}, "mean_difference": 0.05, "mean_absolute_difference_as_percent_of_the_mean_size": 4.8, "mean_absolute_difference_in_changes_between_members_as_percent_of_their_mean_size": 19.0}, "LAK against r²SCAN": {"on_each_member's_sign": {"agree": 4, "disagree": 0}, "on_each_pair's_order": {"agree": 5, "disagree": 0, "too_close_to_tell": 1}, "mean_difference": 0.0, "mean_absolute_difference_as_percent_of_the_mean_size": 2.4, "mean_absolute_difference_in_changes_between_members_as_percent_of_their_mean_size": 9.5}, "HSE06 against r²SCAN": {"on_each_member's_sign": {"agree": 4, "disagree": 0}, "on_each_pair's_order": {"agree": 5, "disagree": 0, "too_close_to_tell": 1}, "mean_difference": -0.025, "mean_absolute_difference_as_percent_of_the_mean_size": 3.6, "mean_absolute_difference_in_changes_between_members_as_percent_of_their_mean_size": 14.3}, "r²SCAN with spin–orbit coupling against r²SCAN": {"on_each_member's_sign": {"agree": 4, "disagree": 0}, "on_each_pair's_order": {"agree": 4, "disagree": 0, "too_close_to_tell": 2}, "mean_difference": 0.6, "mean_absolute_difference_as_percent_of_the_mean_size": 28.9, "mean_absolute_difference_in_changes_between_members_as_percent_of_their_mean_size": 34.9}}}]}